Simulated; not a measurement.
{"formula": "SrNiZrS3", "space_group": "Cmcm", "property": "orbital make-up of the electronic states", "method": {"name": "r²SCAN, with Löwdin's projections of the states", "program": "our DFT code", "known_error": "In our tests on 61 crystals, our DFT code and VASP agreed within 0.05 eV on a centre and 1 point on a share nine times in ten, but another choice of orbitals often changes a share by 10 to 60% of itself, and typically moves a centre by 0.1 eV, or by 0.3 for an early metal's d and 0.7 for a metal's p."}, "notes": ["Our DFT code projects the states on free atoms' orbitals, made orthogonal by Löwdin's method, and our own script averages over energy, so counts and shares are approximate.", "A shell's centre is the mean energy of the middle 80% of its filled states, over all its element's atoms, and its marks are the means around their 10% and 90% points. Its count includes its share of the bonds, so a formally empty shell has one too.", "Energies are from the Fermi level, and states are counted down to −12 eV, or −17 for Zr 4d and S 3p. A shell may have gaps between its marks, so its centre is a mean and needn't be a level. Weight in a distant band can pull a mark far out, and the centre too.", "Densities of states are of both spins, and are converged to about 5%, except beside narrow peaks and in dips. Those at the Fermi level are averaged over about 0.1 eV, so beside a steep edge they take in its tail.", "The rest of the states lies in shells that aren't named, such as most elements' outer s, or in no orbital, as between the atoms. Most metals' empty p shells aren't projected on, so their neighbours' counts and shares take in part of that weight.", "The empty d shell of Sr is projected on for the shares, and not for the counts.", "The d shell of Sr is wide enough to take in part of the neighbours' states, so its weight at the Fermi level can be too high."], "caution": "The crystal's structure or ground state is in some doubt; see the notes after the results.", "structure": {"cell": {"a": 3.74, "b": 12.988, "c": 9.588}, "sites": [["Sr", "4c", 0, 0.2553, 0.25], ["Ni", "4c", 0, 0.5284, 0.25], ["Zr", "4a", 0, 0, 0], ["S", "4c", 0, 0.929, 0.25], ["S", "8f", 0, 0.3663, 0.5623]], "relaxed_in": "r²SCAN", "starting_structure": "a calculated one from the Alexandria database"}, "values": {"filled_shells": {"Ni 3d": {"electrons_per_atom": 8.9, "centre_eV": -1.69, "lower_mark_eV": -4.4, "upper_mark_eV": -0.7}, "Zr 4d": {"electrons_per_atom": 2.9, "centre_eV": null, "lower_mark_eV": null, "upper_mark_eV": -1.1}, "S 3p": {"electrons_per_atom": 4.9, "centre_eV": -4.66, "lower_mark_eV": -6.2, "upper_mark_eV": -2.4}}, "states_at_the_fermi_level_per_eV_per_atom": 0.12, "mean_states_per_eV_per_atom_in_ranges_from_the_fermi_level": {"−1.5 to 0 eV": 0.69, "−0.3 to 0 eV": 0.12, "0 to 0.3 eV": 0.22, "0 to 1.5 eV": 0.42}, "shares_at_the_fermi_level_percent": {"Ni 3d": 38, "Zr 4d": 34, "S 3p": 19, "Sr 4d": 5, "the rest": 4}, "states_at_the_fermi_level_per_eV_per_atom_of_its_element": {"Sr 4d": 0.037, "Ni 3d": 0.27, "Zr 4d": 0.24, "S 3p": 0.045}}, "ground_state": {"method": "r²SCAN", "program": "our DFT code", "energy_above_hull_meV_per_atom": 4, "magnetic_order": "none"}, "notes_on_the_results": {"notes": ["Part of Zr 4d lies far down, among the s bands, which pull its lower mark down to −10.5 eV, and can pull its centre too, which comes out at −4.24 eV, so neither is given as a value.", "Within 1.5 eV of the Fermi level the density of states, per eV and atom and averaged over about 0.1 eV, is highest (1.53) at the lower end of that range. Within 1.5 eV of the Fermi level it is lowest (0.095) at −0.05 eV.", "The remaining notes are on the crystal's structure and ground state.", "The ground state's bands, in r²SCAN, touch or overlap only slightly, and that functional can close a real gap."]}, "run_times": {"this_property": ["Our DFT code, r²SCAN single point with density of states, 2 runs (12 atoms, 400 k-points, 2,268-point k-mesh for the density of states): 36 to 46 s each on 16 vCPUs (AMD EPYC).", "Of these, the runs added for the analysis of the shells (methods run: r²SCAN) used 9.6 vCPU-minutes.", "Of these, the runs added for the analysis of the Fermi level (methods run: r²SCAN) used 12 vCPU-minutes.", "A calculation may also rest on runs that weren't added for it."]}}